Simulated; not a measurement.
{"material": "amorphous Ge₁₄Te₇₆Se₁₀", "family": "infrared chalcogenide glasses", "design": {"base": "Te", "second": "Ge", "second_percent": 14, "third": "Se", "third_percent": 10, "fourth": null, "fourth_percent": 0}, "nominal_atomic_percent": {"Ge": 14.0, "Se": 10.0, "Te": 76.0}, "method": "A learned potential (a NEP) cooled 6 melts of about 100 atoms (starting temperature 1200 K) at 0.7 K/ps, under 0.3 GPa, and another, PET-MAD, annealed them. r²SCAN+rVV10 then relaxed each glass's atoms and volume at 0 K. The melts were cooled under a load, which was chosen to bring six trial glasses near their measured densities. So fast a quench leaves more disorder than a real glass has, and the composition may really crystallise or unmix. VASP then calculated the cells in r²SCAN+rVV10 at one k-point, without spin. A cell counts as relaxed if no force is over 0.15 eV/Å. A learned potential proposes how the ions follow a strain or a field, and directions in which it slides are pinned. That can leave one cell's modulus a fifth too high. The moduli are Voigt's averages, an upper bound. Neighbours are counted within 0.4 Å of the sum of their covalent radii but not across four-membered rings, and their means are over the atoms. The mean bond length averages each kind of bond's median. The formation energy is from the elements' crystals and molecules, whose runs had their own cutoff and k-meshes, with no correction. The electrons' responses are plain r²SCAN's. The spectrum is of independent electrons on a finer mesh, with the empty bands raised by HSE06's shift. Tauc's line is fitted where α is 100,000 to 400,000 per cm. The index is at 1550 nm, from that spectrum alone. The index leaves out the defects' absorption, below the Tauc gap or under 0.25 eV in r²SCAN. A nearly gapless cell's index can be a fifth from the others'.", "check_against_measurements": {"summary": "Against measurements on chalcogenide films and glasses, this method's mean error, and its root-mean-square error in a change, were: density 3% low and 4% (32 cases, and 1 with no value); Young's modulus 14% low and 20% (32 cases); index 7% high and 11% (18 cases); dielectric constant κ 4% high and 24% (8 cases, and 2 with no value); Tauc gap 22% low and 29% (27 cases). Over amorphous materials of all sorts, they were 1% high and 2% for 50 bond lengths, and 1% high and 13% for 53 coordination numbers. Between like materials the Tauc gap did no better than predicting no change. There were too few cases to judge dielectric constant κ. No formation energy or thermal conductivity was compared.", "properties": {"density": {"bar": "met", "least_change_taken_as_resolved": "10%"}, "Young's modulus": {"bar": "missed, with an error in a change of 20%, against a bar of 13% and 44% for predicting no change", "least_change_taken_as_resolved": "22%"}, "refractive index": {"bar": "missed, with an error in a change of 11%, against a bar of 3.5% and 22% for predicting no change", "least_change_taken_as_resolved": "13%"}, "mean bond length": {"bar": "missed, with an error in a change of 2.7% among films, against a bar of 2% and 22% for predicting no change", "least_change_taken_as_resolved": "4%"}, "mean coordination number": {"bar": "missed, with an error in a change of 13% (15% among films), against a bar of 10% and 69% for predicting no change", "least_change_taken_as_resolved": "17%"}}, "failed": {"Tauc gap, between like materials": "an error in a change of 29%, against a bar of 9% and 24% for predicting no change"}}, "remarks": ["Tauc's line is fitted to the cells' mean r²SCAN spectrum of independent electrons, raised by that much, where α is 100,000 to 400,000 cm⁻¹."], "density_g_per_cm3": {"mean": 5.393, "standard_error": 0.033, "cells": 6}, "youngs_modulus_gpa": {"mean": 18.188, "standard_error": 0.619, "cells": 6}, "refractive_index": {"mean": 4.411, "standard_error": 0.054, "cells": 4}, "tauc_gap_ev": {"mean": 0.702, "standard_error": 0.012, "cells": 4}, "mean_coordination": {"mean": 2.403, "standard_error": 0.018, "cells": 6}, "mean_bond_length_angstrom": {"mean": 2.698, "standard_error": 0.004, "cells": 6}, "formation_energy_ev_per_atom": {"mean": 0.06, "standard_error": 0.003, "cells": 6}, "reuss_lower_bound_on_youngs_modulus_gpa": 16.514, "neighbours": {"Ge": {"Ge": {"number": 0.048, "median_distance_angstrom": 2.489}, "Se": {"number": 1.226, "median_distance_angstrom": 2.396}, "Te": {"number": 2.631, "median_distance_angstrom": 2.626}}, "Se": {"Ge": {"number": 1.717, "median_distance_angstrom": 2.396}, "Te": {"number": 0.317, "median_distance_angstrom": 2.608}}, "Te": {"Ge": {"number": 0.485, "median_distance_angstrom": 2.626}, "Se": {"number": 0.042, "median_distance_angstrom": 2.608}, "Te": {"number": 1.649, "median_distance_angstrom": 2.828}}}, "spectrum": {"note": "Near and below the gap it includes the defect states that so fast a quench leaves.", "photon_energy_ev": [0.2, 0.7, 1.2, 1.7, 2.2, 2.7, 3.2, 3.7], "epsilon_2": [0.0, 4.342, 7.415, 14.423, 17.455, 16.586, 13.868, 10.29]}, "notes_on_the_results": {"remarks": ["Cell 1 gave no response to a field. Its gap in r²SCAN is under 0.25 eV, which is too narrow for a finite field.", "Cell 2 gave no response to a field. The electrons didn't reach self-consistency.", "Cell 3 gave no response to a field. Its gap in r²SCAN is under 0.25 eV, which is too narrow for a finite field.", "Cell 4 gave no response to a field. Its Born charges missed their sum rule by over 0.1 e an atom, as a stalled run's can, and it is left out.", "HSE06's highest filled and lowest empty levels at Γ, which may be a defect's, lie 0.24, 0.96, 0.23, 0.64 eV apart in the cells. It puts the six levels on each side of the gap 0.31 eV further apart, on average, than r²SCAN does.", "The cells' own indices are 4.490, 4.334, 4.525, 4.317, and those cells' mean density is 5.415 g/cm³.", "These cells' mean spectrum absorbs at the index's wavelength (α is about 30,000 cm⁻¹), so that figure is the real part."]}, "run_times": ["melt and quench on a learned NEP in LAMMPS, and an anneal on PET-MAD-S 1.6, 6 runs (100 atoms): 1,074 to 1,186 s each on 4 vCPUs (AMD EPYC).", "r²SCAN+rVV10 relaxation in VASP, 6 runs (100 atoms): 1,089 to 2,007 s each on 16 vCPUs (AMD EPYC, Intel Xeon).", "r²SCAN response to a field in VASP, with no result, 3 runs: 201 to 13,158 s each on 16 vCPUs (AMD EPYC).", "r²SCAN+rVV10 elastic constants in VASP, 6 runs (100 atoms): 923 to 1,988 s each on 16 vCPUs (AMD EPYC, Intel Xeon).", "HSE06 levels in VASP, 4 runs (100 atoms): 185 to 306 s each on 16 vCPUs (AMD EPYC).", "r²SCAN optical spectrum in VASP, 4 runs (100 atoms): 568 to 1,204 s each on 16 vCPUs (AMD EPYC).", "r²SCAN response to a field in VASP (100 atoms): 3,764 s on 16 vCPUs (AMD EPYC)."]}